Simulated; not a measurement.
{"material": "amorphous Si₆₂H₂₂B₁₆ at 1.981 g/cm³", "family": "covalent amorphous films", "design": {"base": "Si", "second": "B", "second_percent": 16, "third": "H", "third_percent": 22, "fourth": null, "fourth_percent": 0, "packing": 89}, "nominal_atomic_percent": {"B": 16.0, "H": 22.0, "Si": 62.0}, "method": "One cell of this glass, which learned potentials quenched from the melt and DFT then relaxed. One cell's values scatter about the glass's. Springs hindered gas molecules from forming while it was hot, and where there is Si they also hinder any O from bonding to C or H. The density is an input. So fast a quench leaves far more dangling bonds than a real film has, and the composition may really crystallise or unmix. VASP then calculated the cells in r²SCAN+rVV10 at one k-point, without spin. A learned potential proposes how the ions follow a strain or a field, and directions in which it slides are pinned. That can leave one cell's modulus a fifth too high. The moduli are Voigt's averages, an upper bound. Neighbours are counted within 0.4 Å of the sum of their covalent radii but not across four-membered rings, and their means are over the atoms other than hydrogen. The mean bond length averages each kind of bond's median, and leaves out bonds to hydrogen. The formation energy is from the elements' crystals and molecules, with no correction. The electrons' responses are plain r²SCAN's. The spectrum is of independent electrons on a finer mesh, with the empty bands raised by HSE06's shift. The index is at 633 nm, from ε∞ in a finite field, with that spectrum's dispersion.", "check_against_measurements": {"summary": "Against measurements on deposited films, at their measured densities, this method's mean error, and its root-mean-square error in a change, were: Young's modulus 15% high and 31% (9 cases, and 4 with no value); index 31% high and 76% (10 cases, and 7 with no value); dielectric constant κ 4% low and 23% (13 cases, and 1 with no value). Over amorphous materials of all sorts, they were 1% high and 2% for 50 bond lengths, and 1% high and 13% for 53 coordination numbers. The index did no better than predicting no change. No formation energy or thermal conductivity was compared.", "properties": {"Young's modulus": {"bar": "missed, with an error in a change of 31%, against a bar of 22% and 143% for predicting no change", "least_change_taken_as_resolved": "37%"}, "dielectric constant κ": {"bar": "missed, with an error in a change of 23%, against a bar of 15% and 40% for predicting no change", "least_change_taken_as_resolved": "27%"}, "mean bond length": {"bar": "missed, with an error in a change of 2.7% among films, against a bar of 2% and 22% for predicting no change", "least_change_taken_as_resolved": "4%"}, "mean coordination number": {"bar": "missed, with an error in a change of 13% (15% among films), against a bar of 10% and 69% for predicting no change", "least_change_taken_as_resolved": "17%"}}, "failed": {"refractive index": "an error in a change of 76%, against a bar of 3.5% and 18% for predicting no change"}}, "atoms_in_the_cell": {"B": 19, "H": 25, "Si": 72}, "density_g_per_cm3": 1.981, "youngs_modulus_gpa": 78.676, "mean_coordination": 4.132, "mean_bond_length_angstrom": 2.254, "formation_energy_ev_per_atom": 0.266, "pressure_gpa": -2.127, "bulk_modulus_gpa": 50.608, "shear_modulus_gpa": 31.701, "failures": [], "structure_from_the_learned_potential": {"cubic_cell_side_angstrom": 12.36, "positions_angstrom": {"B": [[6.393, 4.887, 2.931], [5.162, 5.749, 3.958], [0.15, 10.099, 10.241], [6.479, 6.658, 3.077], [5.018, 7.385, 3.526], [7.441, 10.256, 6.926], [4.349, 4.678, 2.857], [8.995, 10.488, 6.067], [8.763, 11.219, 4.404], [9.308, 4.303, 9.481], [7.247, 1.881, 5.061], [9.042, 2.666, 9.847], [9.24, 7.883, 1.181], [3.819, 6.356, 2.972], [1.185, 6.284, 6.447], [2.884, 1.879, 1.396], [6.556, 11.7, 7.154], [9.838, 12.0, 5.711], [3.846, 7.556, 10.297]], "H": [[1.891, 11.829, 3.45], [11.891, 9.282, 0.921], [3.997, 5.592, 1.895], [2.761, 7.954, 10.635], [11.53, 10.396, 10.883], [3.566, 4.445, 5.732], [2.177, 8.905, 0.383], [9.478, 10.889, 3.499], [2.661, 6.48, 3.167], [2.363, 8.284, 4.502], [9.025, 6.866, 1.799], [10.868, 11.995, 5.082], [1.104, 5.565, 5.482], [1.779, 1.565, 1.026], [4.798, 8.342, 4.189], [12.199, 11.17, 2.462], [8.732, 8.877, 1.641], [5.308, 4.24, 2.111], [3.479, 0.963, 1.92], [0.561, 8.991, 10.482], [0.116, 6.743, 6.772], [11.395, 2.087, 2.368], [9.782, 9.577, 6.143], [5.135, 5.507, 5.12], [10.366, 11.697, 0.778]], "Si": [[1.478, 1.197, 10.076], [8.065, 7.338, 4.1], [1.722, 11.245, 10.778], [11.145, 3.564, 2.39], [5.492, 4.823, 8.481], [4.068, 2.628, 12.284], [1.028, 9.791, 6.561], [7.19, 2.017, 10.497], [0.811, 4.753, 2.418], [9.698, 3.994, 0.592], [5.219, 7.821, 1.604], [10.459, 4.511, 7.872], [11.738, 6.618, 9.792], [2.476, 10.348, 0.654], [12.219, 7.02, 3.157], [10.279, 6.557, 4.444], [0.087, 2.948, 10.975], [3.8, 1.828, 10.045], [7.124, 12.2, 9.122], [7.794, 5.827, 5.911], [5.142, 11.386, 3.811], [10.677, 3.088, 6.028], [2.302, 7.887, 6.255], [9.031, 1.183, 8.474], [7.665, 9.545, 4.866], [0.654, 0.716, 7.832], [1.252, 10.746, 2.656], [9.845, 4.243, 4.177], [7.34, 4.348, 9.833], [7.28, 0.216, 3.782], [3.352, 4.783, 11.728], [6.139, 11.265, 12.322], [3.582, 5.676, 9.559], [4.733, 10.186, 1.574], [1.086, 4.675, 0.055], [9.936, 6.492, 6.775], [10.405, 8.111, 8.511], [11.246, 7.967, 1.206], [4.62, 8.869, 9.021], [2.444, 11.636, 7.09], [0.942, 8.944, 4.204], [4.517, 8.278, 6.738], [12.117, 6.517, 11.972], [10.744, 12.014, 7.625], [4.698, 6.735, 11.915], [6.406, 2.346, 0.34], [8.606, 8.767, 9.96], [2.951, 3.467, 6.676], [6.811, 5.749, 11.71], [1.916, 5.132, 7.945], [2.76, 3.356, 2.824], [5.069, 12.225, 10.336], [7.483, 3.829, 4.441], [7.384, 4.339, 1.115], [4.745, 2.626, 7.95], [8.973, 1.435, 6.115], [6.919, 8.785, 8.349], [0.563, 2.286, 6.124], [2.357, 2.071, 4.743], [5.84, 1.119, 6.367], [3.796, 0.302, 5.35], [11.793, 10.002, 8.33], [9.338, 0.086, 12.357], [8.119, 10.926, 10.905], [8.563, 7.286, 11.754], [3.48, 10.899, 9.188], [7.361, 0.448, 1.33], [0.058, 4.48, 9.127], [6.204, 6.738, 7.275], [9.907, 5.505, 11.08], [10.106, 2.202, 11.481], [5.59, 10.189, 5.854]]}}, "structure_relaxed_by_dft": {"cubic_cell_side_angstrom": 12.36, "positions_angstrom": {"B": [[6.352, 4.674, 3.127], [5.17, 5.802, 3.933], [0.218, 10.105, 10.202], [6.656, 6.402, 3.127], [5.248, 7.359, 3.22], [7.327, 10.181, 6.956], [4.356, 4.626, 2.923], [8.937, 10.426, 6.137], [8.812, 11.164, 4.454], [9.327, 4.36, 9.529], [7.287, 1.766, 5.153], [8.861, 2.733, 9.83], [9.213, 7.971, 1.2], [3.929, 6.323, 2.814], [1.167, 6.251, 6.414], [2.857, 1.893, 1.395], [6.562, 11.67, 7.124], [9.846, 11.877, 5.794], [3.766, 7.532, 10.17]], "H": [[1.895, 11.843, 3.429], [11.944, 9.283, 0.967], [4.128, 5.414, 1.84], [2.652, 7.874, 10.513], [11.588, 10.416, 10.849], [3.555, 4.418, 5.711], [2.168, 8.975, 0.333], [9.571, 10.79, 3.592], [2.765, 6.529, 2.913], [2.408, 8.304, 4.452], [8.964, 6.954, 1.821], [10.992, 11.744, 5.396], [1.117, 5.537, 5.433], [1.755, 1.57, 1.001], [5.097, 8.338, 3.892], [12.149, 11.232, 2.492], [8.684, 8.961, 1.668], [5.387, 3.928, 2.466], [3.464, 0.963, 1.909], [0.637, 9.005, 10.484], [0.089, 6.708, 6.733], [11.395, 2.118, 2.259], [9.722, 9.497, 6.228], [5.081, 5.755, 5.118], [10.414, 11.801, 0.724]], "Si": [[1.467, 1.254, 10.099], [8.202, 7.208, 4.084], [1.738, 11.312, 10.748], [11.134, 3.589, 2.388], [5.486, 4.779, 8.512], [4.051, 2.703, 12.331], [1.043, 9.787, 6.517], [7.105, 2.066, 10.588], [0.805, 4.778, 2.44], [9.672, 4.142, 0.634], [4.969, 8.019, 1.404], [10.454, 4.488, 7.891], [11.777, 6.67, 9.806], [2.386, 10.436, 0.605], [12.239, 7.017, 3.179], [10.375, 6.47, 4.503], [0.036, 2.995, 10.986], [3.789, 1.9, 10.073], [7.202, 12.18, 9.075], [7.776, 5.811, 5.974], [5.102, 11.412, 3.78], [10.688, 3.057, 6.067], [2.273, 7.858, 6.191], [9.029, 1.221, 8.473], [7.765, 9.401, 4.877], [0.678, 0.726, 7.865], [1.204, 10.786, 2.637], [9.84, 4.168, 4.212], [7.325, 4.386, 9.914], [7.312, 0.14, 3.793], [3.285, 4.832, 11.722], [6.143, 11.321, 12.301], [3.543, 5.622, 9.52], [4.614, 10.36, 1.533], [1.033, 4.694, 0.081], [9.923, 6.469, 6.813], [10.418, 8.116, 8.503], [11.232, 7.999, 1.245], [4.558, 8.884, 8.961], [2.435, 11.644, 7.081], [0.955, 8.959, 4.18], [4.476, 8.245, 6.695], [12.114, 6.577, 11.983], [10.78, 12.018, 7.732], [4.629, 6.799, 11.801], [6.377, 2.421, 0.458], [8.618, 8.797, 9.933], [2.935, 3.43, 6.65], [6.789, 5.86, 11.765], [1.884, 5.092, 7.911], [2.715, 3.36, 2.828], [5.105, 12.318, 10.328], [7.505, 3.739, 4.587], [7.344, 4.469, 1.198], [4.704, 2.612, 7.941], [9.051, 1.344, 6.115], [6.853, 8.736, 8.409], [0.586, 2.318, 6.172], [2.315, 2.048, 4.718], [5.787, 1.081, 6.397], [3.771, 0.313, 5.352], [11.844, 9.974, 8.311], [9.335, 0.163, 12.343], [8.128, 10.942, 10.9], [8.562, 7.371, 11.753], [3.508, 10.944, 9.157], [7.368, 0.478, 1.361], [0.036, 4.505, 9.135], [6.178, 6.712, 7.311], [9.906, 5.596, 11.095], [10.006, 2.339, 11.502], [5.626, 9.986, 5.633]]}}, "run_times": ["melt and quenches on learned NEPs in LAMMPS, and an anneal on PET-MAD-S 1.6, 6 runs (116 to 121 atoms): 2,674 to 2,885 s each on 4 vCPUs (Intel Xeon).", "r²SCAN+rVV10 relaxation in VASP, 6 runs (116 to 121 atoms): 628 to 1,470 s each on 16 vCPUs (AMD EPYC, Intel Xeon).", "r²SCAN response to a field in VASP, 2 runs (121 atoms): 993 to 2,422 s each on 16 vCPUs (AMD EPYC, Intel Xeon).", "r²SCAN+rVV10 force constants in VASP, 2 runs (121 atoms): 473 to 879 s each on 16 vCPUs (AMD EPYC).", "r²SCAN+rVV10 elastic constants in VASP, 6 runs (116 to 121 atoms): 670 to 1,490 s each on 16 vCPUs (AMD EPYC, Intel Xeon).", "HSE06 levels in VASP, 4 runs (116 to 121 atoms): 56 to 124 s each on 16 vCPUs (AMD EPYC).", "r²SCAN optical spectrum in VASP, 4 runs (116 to 121 atoms): 281 to 433 s each on 16 vCPUs (AMD EPYC, Intel Xeon).", "r²SCAN response to a field in VASP, with no result, 2 runs: 56 to 85 s each on 16 vCPUs (AMD EPYC)."]}